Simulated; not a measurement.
{"formula": "Ca3Zn8Sn3", "space_group": "Immm", "property": "Bader charges", "method": {"name": "r²SCAN, with Bader's analysis of the density", "program": "our DFT code", "known_error": "In our tests on over 100 crystals, our DFT code's and VASP's mean charges of an element differed by 0.01 e in the median, and by about 0.3 e at most, in perchlorates, where our DFT code's match a calculation with all the electrons."}, "notes": ["Sites are numbered by element in the order of the structure's list, and are given only where an element's atoms differ by 0.05 e or more.", "A Bader charge is not an oxidation state: in a salt it's usually smaller, and in an alloy it also counts how the atoms share the space.", "Our own script averages the atoms' charges, and gives any maximum of the density on a bond between two like atoms of a non-metal or metalloid to those atoms.", "Electrons between the atoms, as in an electride, count as an atom's unless the density has a maximum there.", "The values leave out spin–orbit coupling.", "The remaining notes are on the crystal's structure and ground state.", "r²SCAN puts grey tin, the reference for Sn, about 0.1 eV per atom too far below white tin, the metal (against the real difference in Mehl et al., arXiv:2010.07168). So a metal's formation energy can be about 0.1 eV too high for each Sn atom, as our fit to measured intermetallics also finds, with a wide scatter. That changes its energy above the hull only where elemental Sn is a competing phase."], "values": {"mean_charges_e": {"Ca": 1.37, "Zn": -0.33, "Sn": -0.5}, "charges_of_unlike_sites_e": {"Zn1": -0.21, "Zn2": -0.45}, "mean_basin_volumes_Å3": {"Ca": 14.4, "Zn": 19.7, "Sn": 29.1}}, "structure": {"cell": {"a": 4.305, "b": 10.303, "c": 12.984}, "sites": [["Ca", "2a", 0, 0, 0], ["Ca", "4i", 0, 0, 0.3109], ["Zn", "8l", 0, 0.2567, 0.1635], ["Zn", "8l", 0, 0.3796, 0.3326], ["Sn", "2d", 0.5, 0, 0.5], ["Sn", "4h", 0, 0.2271, 0.5]], "relaxed_in": "r²SCAN", "starting_structure": "a calculated one from the Alexandria database"}, "ground_state": {"method": "r²SCAN", "program": "our DFT code", "energy_above_hull_meV_per_atom": 110, "magnetic_order": "none"}, "run_times": {"this_property": ["Our DFT code, r²SCAN single point with Bader charges (14 atoms, 324 k-points): 26 s on 16 vCPUs (Intel Xeon)."]}}